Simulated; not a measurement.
{"series": "Wet etching by Br₂, as an oxidant, with 3 further water molecules: GaCl₂(H₂O) bound to an element of group V", "what_changes": "the group that leaves", "about": "These values are gathered from the members' own records, and the series may have further members that aren't given here. A pair of members is compared in the methods that have both. The methods disagree on it if two put it in opposite orders, each by more than any stated margin, and it's otherwise too close to tell if one is within that margin. Signs are counted likewise. A percentage is null where the mean size is within the margin. Agreement between methods doesn't show that they're right.", "quantities": [{"quantity": "the free-energy barrier at 25 °C, in kJ/mol, as the largest rise from the separate reactants, their complex or an intermediate", "methods_and_checks": ["Each cluster is a free molecule, whose name gives the bond that breaks after a dash, or as atoms 1 and 2 of its SMILES, and one step's rate isn't a film's etch rate. The functionals' values are def2-TZVPD single points by PySCF 2.15.1, in SMD water unless another continuum is named, on B3LYP-D4's structures, which a learned potential proposed, and with B3LYP-D4's vibrations. Any CCSD(T) is Psi4 1.11's DLPNO, with MP2's correction to the basis limit and ωB97M-V's solvation. The separate reactants are the cluster alone, and the etchant with its waters, each at 1 mol/L but for water, which is pure. Every method's barrier is along the path whose top is the lowest found by ωB97M-V, though it may start from a minimum beside that path, and every method's highest free energy is on that same path, which needn't be the lowest by the other methods. These calculations missed their check against measurements. ωB97M-V's barriers are 13 kJ/mol (17%) off on average for molecules in water, and order 49 of 53 clearly different pairs rightly, but its differences are about as far off as the measured ones are large. Against films' etch rates it's 27 kJ/mol (30%) off for Si, Ge and their compounds, and 44 (54%) too low for metals' oxides. It orders only 24 of 35 clear pairs of films rightly, and wrongly makes nitride faster than silica in dilute HF, and Ge slower than Si in H₂O₂.", "A metal starts with at most four neighbours here, fewer than it has in many solids, and so may react far more easily than its film. Its levels include its uptake of water, which is taken to be fast, so they aren't like for like with a nonmetal's. It can take up only the case's own few waters, which it shares with any second metal, so it may still have too few.", "The products' complex is the lowest oxidised form that was found, which may lie further steps beyond the last saddle."], "members": [{"member": "GaCl₂(H₂O)–NH₂", "note": "Oxidation in several steps. The cluster's form has NH₃(Ga) and OH(Ga) in place of the named form's NH₂(Ga) and OH₂(Ga), since none was found that is clearly lower by ωB97M-V. Its record lists a doubt.", "PBE0-D3(BJ)": 86.7, "r²SCAN-D4": 91.0, "LC-ωPBE-D3(BJ)": 88.6, "ωB97M-V in C-PCM": 83.7}, {"member": "GaCl₂(H₂O)–PH₂", "note": "Oxidation in several steps.", "ωB97M-V": 37.1, "PBE0-D3(BJ)": 21.7, "r²SCAN-D4": 13.6, "LC-ωPBE-D3(BJ)": 38.1, "ωB97M-V in C-PCM": 32.6}, {"member": "GaCl₂(H₂O)–AsH₂", "note": "Oxidation in several steps.", "ωB97M-V": 9.4, "PBE0-D3(BJ)": 5.8, "r²SCAN-D4": 11.0, "LC-ωPBE-D3(BJ)": 1.3, "ωB97M-V in C-PCM": 2.7}, {"member": "GaCl₂(H₂O)–SbH₂", "note": "Oxidation in several steps. Its record lists a doubt.", "ωB97M-V": 7.8, "PBE0-D3(BJ)": 13.9, "LC-ωPBE-D3(BJ)": 15.8, "ωB97M-V in C-PCM": 4.8}]}, {"quantity": "the path's highest free energy above the separate reactants at 25 °C, in kJ/mol", "methods_and_checks": ["Each cluster is a free molecule, whose name gives the bond that breaks after a dash, or as atoms 1 and 2 of its SMILES, and one step's rate isn't a film's etch rate. The functionals' values are def2-TZVPD single points by PySCF 2.15.1, in SMD water unless another continuum is named, on B3LYP-D4's structures, which a learned potential proposed, and with B3LYP-D4's vibrations. Any CCSD(T) is Psi4 1.11's DLPNO, with MP2's correction to the basis limit and ωB97M-V's solvation. The separate reactants are the cluster alone, and the etchant with its waters, each at 1 mol/L but for water, which is pure. Every method's barrier is along the path whose top is the lowest found by ωB97M-V, though it may start from a minimum beside that path, and every method's highest free energy is on that same path, which needn't be the lowest by the other methods. These calculations missed their check against measurements. ωB97M-V's barriers are 13 kJ/mol (17%) off on average for molecules in water, and order 49 of 53 clearly different pairs rightly, but its differences are about as far off as the measured ones are large. Against films' etch rates it's 27 kJ/mol (30%) off for Si, Ge and their compounds, and 44 (54%) too low for metals' oxides. It orders only 24 of 35 clear pairs of films rightly, and wrongly makes nitride faster than silica in dilute HF, and Ge slower than Si in H₂O₂.", "A metal starts with at most four neighbours here, fewer than it has in many solids, and so may react far more easily than its film. Its levels include its uptake of water, which is taken to be fast, so they aren't like for like with a nonmetal's. It can take up only the case's own few waters, which it shares with any second metal, so it may still have too few.", "The products' complex is the lowest oxidised form that was found, which may lie further steps beyond the last saddle."], "members": [{"member": "GaCl₂(H₂O)–NH₂", "PBE0-D3(BJ)": 86.7, "r²SCAN-D4": 91.0, "LC-ωPBE-D3(BJ)": 88.6, "ωB97M-V in C-PCM": 83.7}, {"member": "GaCl₂(H₂O)–PH₂", "ωB97M-V": 37.1, "PBE0-D3(BJ)": 11.9, "r²SCAN-D4": 4.4, "LC-ωPBE-D3(BJ)": 34.9, "ωB97M-V in C-PCM": 29.0}, {"member": "GaCl₂(H₂O)–AsH₂", "ωB97M-V": 9.4, "PBE0-D3(BJ)": 4.8, "r²SCAN-D4": 11.0, "LC-ωPBE-D3(BJ)": 0.9, "ωB97M-V in C-PCM": 2.7}, {"member": "GaCl₂(H₂O)–SbH₂", "ωB97M-V": 7.8, "PBE0-D3(BJ)": 3.5, "LC-ωPBE-D3(BJ)": -0.1, "ωB97M-V in C-PCM": 4.3}]}, {"quantity": "the free energy of the whole reaction with the neutral reagent, between separate molecules with no explicit water at 25 °C, in kJ/mol", "methods_and_checks": ["Each cluster is a free molecule, whose name gives the bond that breaks after a dash, or as atoms 1 and 2 of its SMILES, and one step's rate isn't a film's etch rate. The functionals' values are def2-TZVPD single points by PySCF 2.15.1, in SMD water unless another continuum is named, on B3LYP-D4's structures, which a learned potential proposed, and with B3LYP-D4's vibrations. Any CCSD(T) is Psi4 1.11's DLPNO, with MP2's correction to the basis limit and ωB97M-V's solvation. The separate reactants are the cluster alone, and the etchant with its waters, each at 1 mol/L but for water, which is pure.", "Against eight measured equilibria, ωB97M-V's net reactions are 28 kJ/mol (109%) too favourable for the four in which HF replaces a borate's OH, and 6 (47%) off on average for the rest."], "members": [{"member": "GaCl₂(H₂O)–NH₂", "note": "The form of [NH2][Ga](<-[OH2])([Cl])[Cl] that is used has NH₃(Ga) and OH(Ga) in place of the named form's NH₂(Ga) and OH₂(Ga), since none was found that is clearly lower by ωB97M-V.", "ωB97M-V": 31.4, "PBE0-D3(BJ)": 32.3, "r²SCAN-D4": 33.0, "LC-ωPBE-D3(BJ)": 36.6, "CCSD(T)": 37.7, "ωB97M-V in C-PCM": 38.0}, {"member": "GaCl₂(H₂O)–PH₂", "ωB97M-V": -190.9, "PBE0-D3(BJ)": -184.3, "r²SCAN-D4": -188.1, "LC-ωPBE-D3(BJ)": -192.0, "CCSD(T)": -185.3, "ωB97M-V in C-PCM": -186.5}, {"member": "GaCl₂(H₂O)–AsH₂", "ωB97M-V": -205.1, "PBE0-D3(BJ)": -199.2, "r²SCAN-D4": -203.6, "LC-ωPBE-D3(BJ)": -206.9, "CCSD(T)": -200.1, "ωB97M-V in C-PCM": -194.5}, {"member": "GaCl₂(H₂O)–SbH₂", "ωB97M-V": -241.9, "PBE0-D3(BJ)": -235.3, "r²SCAN-D4": -243.0, "LC-ωPBE-D3(BJ)": -247.2, "CCSD(T)": -237.8, "ωB97M-V in C-PCM": -229.4}], "agreement": {"margin": 4.0, "all methods": {"on_each_member's_sign": {"agree": 4, "disagree": 0}, "on_each_pair's_order": {"agree": 6, "disagree": 0}}, "PBE0-D3(BJ) against ωB97M-V": {"on_each_member's_sign": {"agree": 4, "disagree": 0}, "on_each_pair's_order": {"agree": 6, "disagree": 0}, "mean_difference": 5.0, "mean_absolute_difference_as_percent_of_the_mean_size": 3.0, "mean_absolute_difference_in_changes_between_members_as_percent_of_their_mean_size": 2.1}, "r²SCAN-D4 against ωB97M-V": {"on_each_member's_sign": {"agree": 4, "disagree": 0}, "on_each_pair's_order": {"agree": 6, "disagree": 0}, "mean_difference": 1.2, "mean_absolute_difference_as_percent_of_the_mean_size": 1.0, "mean_absolute_difference_in_changes_between_members_as_percent_of_their_mean_size": 1.4}, "LC-ωPBE-D3(BJ) against ωB97M-V": {"on_each_member's_sign": {"agree": 4, "disagree": 0}, "on_each_pair's_order": {"agree": 6, "disagree": 0}, "mean_difference": -0.75, "mean_absolute_difference_as_percent_of_the_mean_size": 2.0, "mean_absolute_difference_in_changes_between_members_as_percent_of_their_mean_size": 3.9}, "CCSD(T) against ωB97M-V": {"on_each_member's_sign": {"agree": 4, "disagree": 0}, "on_each_pair's_order": {"agree": 6, "disagree": 0}, "mean_difference": 5.25, "mean_absolute_difference_as_percent_of_the_mean_size": 3.1, "mean_absolute_difference_in_changes_between_members_as_percent_of_their_mean_size": 0.9}, "ωB97M-V in C-PCM against ωB97M-V": {"on_each_member's_sign": {"agree": 4, "disagree": 0}, "on_each_pair's_order": {"agree": 6, "disagree": 0}, "mean_difference": 8.53, "mean_absolute_difference_as_percent_of_the_mean_size": 5.1, "mean_absolute_difference_in_changes_between_members_as_percent_of_their_mean_size": 3.4}}}]}